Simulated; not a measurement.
{"formula": "Ca2Ti3O8", "space_group": "C2/m", "property": "point defect", "of": {"defect": "O vacancy", "site": ["O", "4i", 0.3965, 0, 0.548]}, "method": {"name": "r²SCAN supercell at one k-point, searched from several starting structures in PBEsol, corrected for its size, and set against HSE06's band edges", "program": "VASP 6.6.1, with our DFT code for the band edges and the permittivity, and pydefect 0.10.1 for the correction", "known_error": "Seven anion vacancies' levels were 0.6 eV from measured ones on average; formation energies were 0.5 eV off for Schottky and Frenkel pairs, nearly all in halides, and a like calculation of neutral oxygen vacancies was 0.8 eV off."}, "notes": ["In such a compound of Ti, HSE06's gap may be too wide as well as too narrow, and the levels' depths err with it. The edges' error also passes into the formation energies of charged states, and of those with a shallow or localised carrier.", "The remaining notes are on the crystal's structure and ground state.", "In a wide-gap oxide of Ti, V, Nb, Ta, Mo or W, the gap in r²SCAN is typically 0 to 15% below the measured edge of absorption, by our tests."], "caution": "Some of these results are doubtful; see the notes after them.", "structure": {"cell": {"a": 11.134, "b": 6.07, "c": 5.05, "beta": 110.51}, "sites": [["Ca", "4i", 0.2747, 0, 0.8382], ["Ti", "2a", 0, 0, 0], ["Ti", "4h", 0, 0.2662, 0.5], ["O", "4i", 0.0994, 0, 0.4054], ["O", "4i", 0.3965, 0, 0.548], ["O", "8j", 0.1037, 0.2201, 0.8933]], "relaxed_in": "r²SCAN", "starting_structure": "a calculated one from the Materials Project"}, "values": {"host_band_gap_eV": 4.42, "stable_charges": [2, 1, 0], "further_charges_may_be_stable": true, "transition_levels": [{"charges": "+2/+1", "above_valence_band_eV": null, "below_conduction_band_eV": null}, {"charges": "+1/0", "above_valence_band_eV": null, "below_conduction_band_eV": null}], "formation_energy_with_fermi_level_at_valence_band_top_eV": {"+2": -5.84, "+1": null, "0": null}, "formation_energy_with_fermi_level_in_mid_gap_eV": -1.42, "growth_for_these_energies": {"favours_the_defect": "most", "chemical_potentials_from_elements_at_0_K_eV": {"O": -4.23}, "in_equilibrium_with": ["the phases into which the crystal would decompose, in its place", "solid CaTi₂O₅ (structure by analogy)", "solid CaTiO₃ from the Materials Project", "solid Ti₄O₇ from the Materials Project"]}, "opposite_growth": {"chemical_potentials_from_elements_at_0_K_eV": {"O": -1.1}, "in_equilibrium_with": ["the phases into which the crystal would decompose, in its place", "O₂ gas at 1000 K and 1 bar"], "adds_to_formation_energy_eV": 3.13}, "unpaired_electrons": {"+2": 0, "+1": 1}}, "ground_state": {"method": "r²SCAN", "program": "our DFT code", "energy_above_hull_meV_per_atom": 9, "magnetic_order": "none"}, "notes_on_the_results": {"notes": ["Charges from +2 to 0 were calculated, in a supercell of 78 atoms whose images lie 10.1 Å apart. There, at one mean-value k-point, away from Γ, VASP relaxed seven defect structures with PBEsol, and then, with r²SCAN, the best at each charge that the defect held. A relaxation stops, often at its first step in the second functional, once it is predicted to gain under 4 meV more in the first or 8 meV in the second, and that gain is counted. One that runs out of steps may have up to 50 meV left. The size correction (after Kumagai and Oba) uses a static permittivity of 11 to 65 by axis. Of three sites it is on the one that is lowest at a charge of +2, by 0.14 and 0.20 eV in PBEsol. Its other charges were started only there, and on another site its levels may differ.", "Aligned by the mean electrostatic potential, HSE06's valence-band top lies 0.67 eV below r²SCAN's, and its conduction-band bottom 0.53 eV above r²SCAN's, whose gap is 3.22 eV with the supercell's settings. Unless it is said below, a deep level stays put while those edges move, so its depth changes by that edge's shift.", "It isn't known whether the defect can turn negative.", "At a charge of +2, its 2 nearest Ti (at first 1.90 Å away) move about 0.35 Å outwards. At a charge of +1 the defect has the localised electron. 57% of its orbital is on one Ti, with 20% on another Ti nearby. The first Ti's 6 bonds to O, of 1.85 to 2.12 Å, change by between −0.07 and +0.14 Å.", "These energies put the crystal 9 meV per atom above its competing phases of other formulas, which is within the functional's error, so it is taken as level with them, which narrows the chemical potentials' range or fixes them.", "The following capture's numbers are only for information, and aren't settled, since the energy of one of its two charges isn't. At a charge of +1 the defect can capture a hole from the valence-band top, which frees 3.77 eV. The atoms then move, by 1.5 amu^½ Å in mass-weighted distance, and give 0.95 eV to phonons, so the emission peaks at 2.82 eV. Of that relaxation, 0.40 eV is the correction for the cell's size, mostly for the ions' polarisation beyond it. The motion and its forces are only those within the cell. By the forces that set off that motion, the phonons' mean energy is 71 meV, and so the Huang–Rhys factor is 13. That makes the band 0.61 eV wide at half its height in the cold, and 0.65 eV at 300 K. The two states' parabolas cross 2.1 eV up, which is the classical barrier to capture without light. Any error in HSE06's gap passes into these energies.", "A separate search, for the crystal's doping limits, found this defect lower, with a formation energy at the valence-band top of −6.41 eV at a charge of +3, though perhaps on another site. So a stable charge or a level may be missing or wrong here. An electron traps itself beside it by 0.65 eV, and in the perfect crystal by 0.53 eV, so the defect hardly binds it, and the energy and levels at a charge of +1 aren't counted.", "These numbers aren't settled, and are only for information. With the Fermi level at the valence-band top, the formation energy came out at −2.07 eV at a charge of +1 and 2.32 eV or less at 0. A bound isn't a run's energy, but that of the next charge with a weakly bound carrier added. A localised carrier's energy is from an orbital of the distorted cell without it, and moves with its band edge from r²SCAN to HSE06. Counted from the valence-band top, the runs put the level (+2/+1) at 3.77 eV.", "O₂ is taken as no richer than at 1000 K and 1 bar, and all else is at 0 K. With the Fermi level less than 2.92 eV above the valence-band top its energy is below zero, so it would form until it had pushed the Fermi level back."]}, "run_times": {"this_property": ["Our DFT code, r²SCAN single point (13 atoms, 60 k-points): 7 s on 4 vCPUs (Intel Xeon 6975P-C).", "Our DFT code, HSE06 single point with band energies (13 atoms, 32 k-points, bands at 7 k-points): 51 s on 16 vCPUs (AMD EPYC).", "Our DFT code, r²SCAN single point with band energies (13 atoms, 135 k-points, bands at 4 k-points): 11 s on 4 vCPUs (AMD EPYC).", "Our DFT code, r²SCAN DFPT Γ-point phonons, permittivity and Born charges with their ground state (13 atoms, 60 k-points, further k-points of its own for the field's response): 38 s on 4 vCPUs (AMD EPYC 9R45).", "pydefect, finite-size charge corrections, 9 runs: 2 to 6 s each on 4 vCPUs, summing to 29 s.", "Its runs, timed or not, include those on the perfect crystal, and any on an element, but not those behind its hull of competing phases."]}}